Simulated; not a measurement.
{"formula": "Pt2RhIn", "space_group": "I-4m2", "property": "plasma frequency and Fermi velocity", "method": {"name": "r²SCAN", "program": "The DFT code and BoltzTraP2 26.3.1", "known_error": "In our tests on 28 metals, its plasma frequencies missed the measured ones by 13% in the median and were mostly too high, most of all in the magnets Fe and FeSn, at 1.7 and 2.6 times the measured."}, "notes": ["BoltzTraP2 interpolated the bands from 301 irreducible k-points. The sums over the Fermi surface are at 300 K, without spin–orbit coupling. The plasma frequency is Drude's, unscreened. All electrons are taken to have one mean free path λ, which isn't calculated. Correlations that make electrons heavier are left out.", "These are the figures of the magnetic order that is given, and can change much with that order."], "caution": "The crystal's structure or ground state is in some doubt; see the notes after the results.", "structure": {"cell": {"a": 4.071, "c": 7.687}, "sites": [["Pt", "2a", 0, 0, 0], ["Pt", "2c", 0, 0.5, 0.25], ["Rh", "2b", 0, 0, 0.5], ["In", "2d", 0, 0.5, 0.75]], "relaxed_in": "r²SCAN", "starting_structure": "a calculated one from the Alexandria database"}, "values": {"plasma_frequency_eV": 4.65, "rms_fermi_velocity_1e5_m_per_s": 3.59, "resistivity_times_mean_free_path_1e-16_ohm_m2": 9.99, "lowest_plasma_frequency_eV": 4.36, "highest_plasma_frequency_eV": 5.2, "resistivity_times_mean_free_path_along_best_axis_1e-16_ohm_m2": 9.3, "resistivity_times_mean_free_path_along_worst_axis_1e-16_ohm_m2": 10.4, "spin_polarisation_of_current_percent": 32}, "ground_state": {"method": "r²SCAN", "program": "dft", "energy_above_hull_meV_per_atom": 78, "magnetic_order": "ferromagnetic"}, "notes_on_the_results": {"notes": ["The plasma frequency is 4.36 eV in the ab plane and 5.20 along c, with a root mean square of 4.65.", "The resistivity times λ is 10.4 × 10⁻¹⁶ Ω m² in the ab plane and 9.30 along c, with a harmonic mean of 9.99.", "The mean plasma frequency is 3.78 eV for the majority spin and 2.71 eV for the minority spin, which add in squares. In these sums the two spins have 0.30 and 0.73 states per eV and atom, with root-mean-square velocities of 5.42 and 2.48 × 10⁵ m/s. With one relaxation time, the current's spin polarisation is 32%, in favour of the majority spin.", "The remaining notes are on the crystal's structure and ground state.", "DFT often gives a metal weak moments that the real one lacks, so this one's may not be real.", "The moments vanish in a run with spin–orbit coupling, so the magnetic order that is given may exist only without it."]}, "run_times": {"this_property": ["r²SCAN single point with band energies, 3 runs (4 atoms, 3,456 k-points, spin-polarised): from 15 s (bands at 301 k-points) to 30 s (bands at 320 k-points) on 16 vCPUs, summing to 67 s.", "BoltzTraP2, band interpolation and Boltzmann transport, 2 runs (4 atoms, 12 bands): 28 s (301 irreducible k-points) and 34 s (114 irreducible k-points) on 4 vCPUs (AMD EPYC).", "Together these used 22 vCPU-minutes."]}}